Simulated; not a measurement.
{"formula": "La15Y4Sc", "space_group": "P4/mmm", "property": "magnetic moments under pressure", "method": {"name": "r²SCAN, from cells of slightly less and more volume with the shape and atoms relaxed, at 0 K", "program": "dft", "known_error": "In our tests of r²SCAN on three strongly magnetic metals, the net moment's fall with pressure was within 12% of the measured one in two of them, but three times too small in YFe₂, and in 29 crystals whose d ln m/d ln V was 1 or more, another meta-GGA found no magnetic order in half, and typically differed by a factor of two in the rest."}, "notes": ["The remaining notes are on the crystal's structure and ground state.", "r²SCAN can give a metal moments that are too large, or that the real one lacks, and can choose the wrong order."], "structure": {"cell": {"a": 5.302, "c": 26.177}, "sites": [["La", "1a", 0, 0, 0], ["La", "2e", 0, 0.5, 0.5], ["La", "2g", 0, 0, 0.1978], ["La", "2g", 0, 0, 0.3993], ["La", "4i", 0, 0.5, 0.0976], ["La", "4i", 0, 0.5, 0.2984], ["Y", "2h", 0.5, 0.5, 0.1979], ["Y", "2h", 0.5, 0.5, 0.3991], ["Sc", "1c", 0.5, 0.5, 0]], "relaxed_in": "r²SCAN", "starting_structure": "a calculated one from the Alexandria database"}, "values": {"log_moment_slope_with_log_volume": 2.21, "hydrostatic_bulk_modulus_GPa": 25.6}, "ground_state": {"method": "r²SCAN", "program": "dft", "energy_above_hull_meV_per_atom": 8, "magnetic_order": "antiferromagnetic"}, "notes_on_the_results": {"notes": ["With 2% less and more volume (steps of 0.02 in ln V), and the shape and atoms relaxed, in the same magnetic order, the pressure changes by +0.52 and −0.50 GPa, which is a bulk modulus of 25.6 GPa. Each 1% of volume changes a by 0.36% and c by 0.29%.", "The integral of the spin density's size, which is 0.65 μB per atom, changes by −4.62% when squeezed and by +4.20% when stretched, so d ln m/d ln V is 2.21."]}, "run_times": {"this_property": ["r²SCAN relaxation in a fixed cell, 5 runs (40 atoms, 64 k-points, spin-polarised): from 93 s (1 step) to 9.7 min (4 steps) on 16 vCPUs, summing to 20 min."]}}